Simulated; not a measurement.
{"formula": "Mg4TiRh5", "space_group": "P4/mmm", "property": "orbital make-up of the electronic states", "method": {"name": "r²SCAN, with Löwdin's projections of the states", "program": "our DFT code", "known_error": "In our tests on 61 crystals, our DFT code and VASP agreed within 0.05 eV on a centre and 1 point on a share nine times in ten, but another choice of orbitals often changes a share by 10 to 60% of itself, and typically moves a centre by 0.1 eV, or by 0.3 for an early metal's d and 0.7 for a metal's p."}, "notes": ["Our DFT code projects the states on free atoms' orbitals, made orthogonal by Löwdin's method, and our own script averages over energy, so counts and shares are approximate.", "A shell's centre is the mean energy of the middle 80% of its filled states, over all its element's atoms, and its marks are the means around their 10% and 90% points. Its count includes its share of the bonds, so a formally empty shell has one too.", "Energies are from the Fermi level, and states are counted down to −12 eV, or −17 for Ti 3d. A shell may have gaps between its marks, so its centre is a mean and needn't be a level. Weight in a distant band can pull a mark far out, and the centre too.", "Densities of states are of both spins, and are converged to about 5%, except beside narrow peaks and in dips. Those at the Fermi level are averaged over about 0.1 eV, so beside a steep edge they take in its tail.", "The rest of the states lies in shells that aren't named, such as most elements' outer s, or in no orbital, as between the atoms. Most metals' empty p shells aren't projected on, so their neighbours' counts and shares take in part of that weight."], "structure": {"cell": {"a": 3.088, "c": 15.438}, "sites": [["Mg", "2g", 0, 0, 0.2029], ["Mg", "2g", 0, 0, 0.4002], ["Ti", "1a", 0, 0, 0], ["Rh", "1d", 0.5, 0.5, 0.5], ["Rh", "2h", 0.5, 0.5, 0.0943], ["Rh", "2h", 0.5, 0.5, 0.2991]], "relaxed_in": "r²SCAN", "starting_structure": "a calculated one from the Open Quantum Materials Database"}, "values": {"filled_shells": {"Ti 3d": {"electrons_per_atom": 2.7, "centre_eV": -2.81, "lower_mark_eV": -4.5, "upper_mark_eV": -0.7}, "Rh 4d": {"electrons_per_atom": 8.7, "centre_eV": -2.18, "lower_mark_eV": -3.9, "upper_mark_eV": -0.7}}, "states_at_the_fermi_level_per_eV_per_atom": 0.4, "mean_states_per_eV_per_atom_in_ranges_from_the_fermi_level": {"−1.5 to 0 eV": 1.1, "−0.3 to 0 eV": 0.44, "0 to 0.3 eV": 0.37, "0 to 1.5 eV": 0.46}, "shares_at_the_fermi_level_percent": {"Rh 4d": 59, "Ti 3d": 9, "the rest": 32}, "states_at_the_fermi_level_per_eV_per_atom_of_its_element": {"Ti 3d": 0.37, "Rh 4d": 0.47}}, "ground_state": {"method": "r²SCAN", "program": "our DFT code", "energy_above_hull_meV_per_atom": 24, "magnetic_order": "none"}, "notes_on_the_results": {"notes": ["Within 1.5 eV of the Fermi level the density of states, per eV and atom and averaged over about 0.1 eV, is highest (1.59) at −0.95 eV. Within 1.5 eV of the Fermi level it is lowest (0.29) at +0.55 eV."]}, "run_times": {"this_property": ["Our DFT code, r²SCAN single point with density of states (10 atoms, 432 k-points, 2,205-point k-mesh for the density of states): 15 s on 16 vCPUs (AMD EPYC)."]}}